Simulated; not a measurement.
{"formula": "Bi2WO6", "space_group": "Aea2", "property": "relaxed structure and ground state", "method": {"name": "B3LYP", "program": "dft", "in_general": "The crystal is relaxed with density functional theory in a plane-wave PAW code, using B3LYP, a hybrid functional that was fitted to molecules, with a fifth of exact exchange, with spin. DFT starts from a learned potential's guess (PET-MAD or PET-OMat) where that lies near the starting structure, and from the starting structure too where the guess goes far. A few collinear magnetic orders are tried wherever a moment survives, and the relaxation keeps the starting symmetry unless such an order lowers it. All this is at 0 K, for perfectly ordered crystals, without zero-point energy, spin–orbit coupling, a Hubbard U or long-range dispersion forces. Here r²SCAN relaxes each crystal first and searches its magnetic orders. B3LYP then relaxes it again on a coarser k-mesh, and its energy is corrected to the usual mesh by the change that r²SCAN shows between the two. In HSE06, where we tested it, that leaves an error of about 2 meV per atom in an insulator, and up to 20 in a metal. Where both functionals give a crystal no moments and a gap of over 0.15 eV, and r²SCAN shows that the coarser mesh displaces its structure, that is corrected in the same way.", "caveats": ["Spin–orbit coupling, which is left out, may narrow this gap. In our tests on 266 insulators with bismuth, pooled over methods from PBE and r²SCAN to hybrids and G₀W₀, it took 0.45 eV off the gap in the median, and up to 1.7."]}, "structure": {"cell": {"a": 5.582, "b": 16.972, "c": 5.671}, "sites": [["Bi", "8b", 0.0316, 0.1746, 0], ["W", "4a", 0, 0, 0.4378], ["O", "8b", 0.0898, 0.1024, 0.3553], ["O", "8b", 0.2213, 0.2466, 0.6974], ["O", "8b", 0.2364, 0.4763, 0.1371]], "relaxed_in": "B3LYP", "starting_structure": "a measured one from the Crystallography Open Database", "before_relaxation": {"space_group": "Pca2_1", "cell": {"a": 5.434, "b": 16.432, "c": 5.456}, "sites": [["Bi", "4a", 0.0141, 0.0747, 0], ["Bi", "4a", 0.0261, 0.5803, 0.488], ["W", "4a", 0.0016, 0.7512, 0.015], ["O", "4a", 0.045, 0.1388, 0.595], ["O", "4a", 0.071, 0.6435, 0.078], ["O", "4a", 0.205, 0.7651, 0.771], ["O", "4a", 0.212, 0.265, 0.848], ["O", "4a", 0.238, 0.999, 0.282], ["O", "4a", 0.241, 0.5032, 0.773]]}}, "values": {"volume_Å3_per_atom": 14.92, "density_g_per_cm3": 8.63, "formation_energy_eV_per_atom": -1.775, "band_gap_eV": 4.16, "least_direct_gap_eV": 4.16, "magnetic_order": "none"}, "measured": ["The calculation began from the structure of COD 2108252 (Okudera et al., Acta Crystallographica B, 2018, doi:10.1107/S2052520618006133)."], "notes_on_the_results": {"notes": ["Relaxed Bi₂WO₆: space group Aea2, 18 atoms in the primitive cell, 14.92 Å³ per atom, 8.63 g/cm³", "The crystal began in space group Pca2_1 with 36 atoms in the primitive cell, and ended within 0.03 Å of this higher symmetry.", "Neighbours: Bi has 6 O at 2.16 to 2.78 Å [1 more O at 3.14 Å]. W has 6 O (2 at 1.78, 2 at 1.87 and 2 at 2.29 Å) [WO₆ octahedron, uneven bonds, angles 79 to 101°]. O1 has 1 W at 1.87 Å and 2 Bi at 2.38 and 2.58 Å. O2 has 4 Bi (3 at 2.16 to 2.36 and 1 at 2.78 Å). O3 has 2 W at 1.78 and 2.29 Å (155° apart). The shortest Bi–Bi distance is 3.74 Å, Bi–W 3.87 Å and W–W 3.98 Å.", "DFT ends in this structure both from the starting structure and from a learned potential's guess. Those two relaxations were in r²SCAN, from whose result B3LYP went on.", "Formation energy: −1.775 eV per atom, from rhombohedral Bi (space group R-3m), bcc W (space group Im-3m) and O₂ molecules.", "Magnetism: no moments.", "r²SCAN had relaxed the crystal to 13.87 Å³ per atom.", "Band gap (B3LYP): 4.16 eV, direct, at the zone-boundary point k = (0, 1, 0). The conduction bands are as low at a point near k = (0.11, 1, 0), to within 0.01 eV. Spin–orbit coupling, which is left out, may narrow this gap. In our tests on 266 insulators with bismuth, pooled over methods from PBE and r²SCAN to hybrids and G₀W₀, it took 0.45 eV off the gap in the median, and up to 1.7. On this structure r²SCAN's gap is 2.96 eV, and direct. Here k is in the reciprocal axes of the conventional cell."]}, "run_times": {"this_calculation": ["The learned potential PET-MAD, first guess at the structure, which DFT may not use (36 atoms): 10 s on 4 vCPUs (AMD EPYC).", "r²SCAN single point, 4 runs: from 23 s (36 atoms, 12 k-points) to 61 s (36 atoms, 18 k-points, spin-polarised) on 4 vCPUs (AMD EPYC), summing to 3.1 min.", "r²SCAN single point, 2 runs (36 atoms): 20 s (80 k-points) and 31 s (100 k-points) on 16 vCPUs.", "r²SCAN relaxation, 2 runs (36 atoms): 18 s (18 k-points, 8 steps) and 20 s (12 k-points, 7 steps) on 16 vCPUs (AMD EPYC).", "B3LYP relaxation (36 atoms, 12 k-points, 9 steps): 3.7 min on 16 vCPUs (AMD EPYC).", "r²SCAN single point with band energies (18 atoms, 36 k-points, bands at 44 k-points): 7 s on 16 vCPUs (AMD EPYC).", "r²SCAN single point with band energies (18 atoms, 36 k-points, bands at 12 k-points): 20 s on 4 vCPUs (AMD EPYC).", "B3LYP single point with band energies (18 atoms, 36 k-points, bands at 1 k-point): 36 s on 16 vCPUs (AMD EPYC).", "Together these used 1.8 vCPU-hours."]}}